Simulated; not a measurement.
{"formula": "CrTi3Te6", "space_group": "R-3", "property": "magnetic ground state among collinear orders", "method": {"name": "r²SCAN", "program": "dft", "known_error": "On metals of V to Ni other than oxides and halides in our tests, it told rightly whether a magnet has a net moment or is an antiferromagnet in 82 of 96, made strong magnets' net moments 14% too large on average, and gave moments to 13 of 22 that have no magnetic order. Its competing phases and elements may have used any of our builds. Put on one zero, their energies agreed within 0.13 meV per atom in nine of ten, but about one magnetic run in fifty ended in another state."}, "notes": ["The moments are spins alone, and a site's is that within a sphere whose radius is about 0.4 of its atom's shortest bond.", "A label such as Ti1 counts that element's sites, in the structure's order.", "The values with spin–orbit coupling rest on a further run, with no atom moved and the spins started along c. All the others leave it out.", "The polarisation is averaged over about 0.1 eV.", "Moments that are too large can reverse the polarisation's sign, as they do in iron.", "In our tests r²SCAN made most magnetic metals' net moments too large, a few by over half. A weak moment can be several times too large, and even a large one may not be real."], "caution": "Some of these results are doubtful; see the notes after them.", "values": {"magnetic_order": "ferromagnetic", "kind_of_order_is_decided_in_this_method": true, "net_moment_μB_per_formula_unit": 6.01, "magnetisation_T": 0.27, "site_moments_μB": {"Cr": 3.61, "Ti1": 0.82, "Ti2": 0.75, "Te": -0.1}, "spin_polarisation_at_fermi_level_percent": 96, "with_spin_orbit": {"sizes_of_spin_moments_μB": {"Cr": 3.61, "Ti": 0.78}, "net_spin_moment_μB_per_formula_unit": 6.08}, "without_it_on_the_same_k_points": {"sizes_of_spin_moments_μB": {"Cr": 3.61, "Ti": 0.77}, "net_spin_moment_μB_per_formula_unit": 6.04}, "list_of_orders": [{"order": "parallel spins", "energy_meV_per_magnetic_atom": 0}, {"order": "spins opposed in 1/4 of the Cr–Ti2 pairs at 3.31 Å, none of the Ti1–Ti2 pairs at 3.90 Å, 1/4 of the Cr–Ti1 pairs at 5.12 Å and 1/4 of the Cr–Ti2 pairs at 5.12 Å", "energy_meV_per_magnetic_atom": 8.3}, {"order": "spins opposed in half of the Cr–Ti2 pairs at 3.31 Å, none of the Ti1–Ti2 pairs at 3.90 Å, half of the Cr–Ti1 pairs at 5.12 Å and half of the Cr–Ti2 pairs at 5.12 Å (0.3 to 0.6 μB on Ti)", "energy_meV_per_magnetic_atom": 17.2}, {"order": "spins opposed in all of the Cr–Ti2 pairs at 3.31 Å, 1/3 of the Ti1–Ti2 pairs at 3.90 Å, 2/3 of the Cr–Ti1 pairs at 5.12 Å and 1/3 of the Cr–Ti2 pairs at 5.12 Å (0.3 μB on Ti)", "energy_meV_per_magnetic_atom": 27}]}, "structure": {"cell": {"a": 6.753, "c": 19.907}, "sites": [["Cr", "3a", 0, 0, 0], ["Ti", "3b", 0, 0, 0.5], ["Ti", "6c", 0, 0, 0.1663], ["Te", "18f", -0.0008, 0.3359, 0.9175]], "relaxed_in": "r²SCAN", "starting_structure": "a calculated one from the Open Quantum Materials Database"}, "ground_state": {"method": "r²SCAN", "program": "dft", "energy_above_hull_meV_per_atom": 12}, "notes_on_the_results": {"notes": ["By their coarse meshes of k-points, the list's energies can be several meV off.", "This is the lowest state found from 12 collinear starts. The list's distances and energies, per Cr or Ti atom, are from rougher runs with fewer k-points, on the structure relaxed from parallel spins. With the two compared states relaxed and with the full k-points, the best other state of short period (spins opposed in half of the Cr–Ti2 pairs at 3.31 Å, none of Ti1–Ti2 at 3.90 Å, half of Cr–Ti1 at 5.12 Å and half of Cr–Ti2 at 5.12 Å) lies 14.8 meV per Cr or Ti atom higher. An order that turns over less often, as with two layers up and two down, or unevenly, as with one spin in four, lies closer to parallel spins, at +6.6 meV per Cr or Ti atom with the full k-points, but isn't counted as the best other state. The list leaves out further states, from +26 up.", "The Cr and Ti ions lie on a symmetry axis and, by a rough count from the net moment, may have their d level partly filled. Uniform strains that split it led to no clearly lower state, but no run started from a Jahn–Teller distortion that alternates from ion to ion. So r²SCAN could have missed a gap that needs such a distortion, or an order of the orbitals or charges.", "The minority spin has a gap of 0.10 eV, with the Fermi level within 0.05 eV of its lower edge."]}}